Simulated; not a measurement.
{"formula": "Sr2NiRh4Sn3", "space_group": "P-4m2", "property": "electric field gradients and quadrupole couplings", "method": {"name": "r²SCAN", "program": "our DFT code", "known_error": "In our tests on 74 crystals, none a known magnet or with a U, 83 quadrupole couplings lay typically 10% from the measured ones, but small ones can be far off, and in four salts with nearly degenerate d orbitals Fe's Mössbauer splittings were mostly 1.6 to 3 times too large."}, "notes": ["The gradients are for atoms at rest. Vzz is the tensor's principal value of largest size. A coupling is the size of eQVzz/h, for the isotope's tabulated quadrupole moment Q (Stone, IAEA, INDC(NDS)-0833, 2021). A site's number counts its element's sites in the structure's order.", "Spin–orbit coupling is left out, which can move the gradients at and beside Sn. In our tests it moved some heavy elements' by next to nothing, and Bi's in Bi₂Se₃ by over half.", "The gradient at Ni is less sure than the known error says. In our repeats of gradients over 0.3 × 10²¹ V/m² that passed our other checks, our DFT code's and VASP's sizes differed by over a quarter at 17 of 48 sites of Ni and 12 of 44 of Ir, against 4% of all others.", "The gradients are those of the magnetic state, whose order, uneven filling of the orbitals or slight distortion can give a site a gradient or an asymmetry that the structure's symmetry forbids. Where it makes a site's atoms differ, the largest is given. An NQR line leaves out the hyperfine field of that order, which would split it.", "The remaining notes are on the crystal's structure and ground state.", "A non-collinear magnetic order, of which none was calculated, may be lower.", "r²SCAN can give a metal moments that are too large, or that the real one lacks, and can choose the wrong order."], "caution": "Some of these results are doubtful; see the notes after them.", "structure": {"cell": {"a": 4.416, "c": 10.767}, "sites": [["Sr", "2g", 0, 0.5, 0.2441], ["Ni", "1a", 0, 0, 0], ["Rh", "1c", 0.5, 0.5, 0.5], ["Rh", "1d", 0, 0, 0.5], ["Rh", "2g", 0, 0.5, 0.876], ["Sn", "1b", 0.5, 0.5, 0], ["Sn", "2g", 0, 0.5, 0.6301]], "relaxed_in": "r²SCAN", "starting_structure": "a calculated one from the Alexandria database"}, "values": {"sites": {"Sr": {"Vzz_1e21_V_per_m2": 0.7, "asymmetry": 0.94, "isotope": "87Sr", "quadrupole_coupling_size_MHz": 5.14, "highest_NQR_line_MHz": 0.792}, "Ni": {"Vzz_1e21_V_per_m2": 1.07, "asymmetry": 0.0, "Vzz_axis": "along c", "isotope": "61Ni", "quadrupole_coupling_size_MHz": 4.17, "highest_NQR_line_MHz": 2.09}, "Rh1": {"Vzz_1e21_V_per_m2": 3.07, "asymmetry": 0.0}, "Rh2": {"Vzz_1e21_V_per_m2": 2.79, "asymmetry": 0.0}, "Rh3": {"Vzz_1e21_V_per_m2": -3.1, "asymmetry": 0.32}, "Sn1": {"Vzz_1e21_V_per_m2": -4.84, "asymmetry": 0.0}, "Sn2": {"Vzz_1e21_V_per_m2": -7.17, "asymmetry": 0.0}}}, "ground_state": {"method": "r²SCAN", "program": "our DFT code", "energy_above_hull_meV_per_atom": 58, "magnetic_order": "antiferromagnetic"}, "notes_on_the_results": {"notes": ["By Löwdin's projections, Ni's d orbitals hold 8.79 electrons, and dxy + dx²−y² − (dxz + dyz)/2 − dz² is 0.00, with z along the axis of Vzz. These counts move charge from anions to cations, so they compare only between sites with like neighbours, and to about 0.03 electron. A positive imbalance makes Vzz more positive, but uneven p orbitals, which aren't counted, often outweigh it.", "At Sr, Rh1, Rh2, Rh3, Sn1 and Sn2, a coarser mesh of k-points may change the gradient by up to a quarter, or by 0.04 × 10²¹ V/m² where it is small.", "Where the asymmetry is near 1, Vzz's sign and axis say little."]}, "run_times": {"this_property": ["Our DFT code, r²SCAN single point with electric field gradients, 2 runs (20 atoms, spin-polarised): 97 s (256 k-points) and 2.0 min (484 k-points) on 16 vCPUs (AMD EPYC).", "Our DFT code, r²SCAN single point (20 atoms, 256 k-points, spin-polarised): 2.0 min on 16 vCPUs (AMD EPYC).", "Together these used 90 vCPU-minutes."]}}